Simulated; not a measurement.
{"material": "amorphous Ge₂₉Si₂₁Te₄₂Se₈", "nominal_atomic_percent": {"Ge": 29.0, "Se": 8.0, "Si": 21.0, "Te": 42.0}, "how_its_cells_were_made": "A learned potential (a NEP) cooled 6 melts of about 100 atoms (starting temperature 1200 K) at 0.7 K/ps, under 0.3 GPa, and another, PET-MAD, annealed them. VASP, in r²SCAN+rVV10 without spin, then relaxed each glass's atoms and volume at 0 K. The melts were cooled under a load, which was chosen to bring six trial glasses near their measured densities. So fast a quench leaves more disorder than a real glass has, and the composition may really crystallise or unmix.", "cell": "Number 2 of 6. One cell's values scatter about the glass's.", "atoms_in_the_cell": {"Ge": 29, "Se": 8, "Si": 21, "Te": 42}, "structure": {"method": "A learned potential's quench, last relaxed in r²SCAN+rVV10 by our DFT code.", "cubic_cell_side_angstrom": 14.516, "positions_angstrom": {"Ge": [[5.89, 9.57, 12.24], [3.74, 6.04, 11.04], [1.45, 14.0, 6.38], [7.64, 11.25, 12.97], [0.94, 3.08, 7.75], [6.99, 0.62, 11.7], [3.08, 7.68, 6.77], [10.1, 5.95, 7.82], [8.22, 12.97, 11.22], [2.43, 8.27, 11.46], [12.19, 11.14, 8.0], [13.82, 12.91, 14.08], [10.18, 4.4, 5.83], [6.4, 1.59, 9.36], [12.68, 12.3, 10.16], [3.91, 1.49, 9.19], [3.36, 12.63, 5.25], [6.91, 3.96, 8.78], [14.18, 0.04, 1.74], [12.22, 2.11, 11.55], [11.79, 7.6, 8.67], [7.99, 6.89, 6.85], [1.86, 2.57, 10.1], [11.47, 13.51, 13.37], [4.04, 13.62, 9.58], [14.28, 14.06, 9.4], [2.53, 5.69, 0.95], [1.52, 7.05, 4.74], [2.04, 11.33, 3.39]], "Se": [[10.47, 9.52, 8.28], [13.86, 1.14, 7.7], [12.29, 5.49, 2.32], [11.0, 5.04, 13.24], [11.29, 8.46, 3.46], [10.17, 13.58, 2.91], [14.11, 3.26, 14.32], [6.6, 3.87, 12.98]], "Si": [[2.2, 4.31, 11.74], [5.06, 5.59, 8.99], [9.47, 11.67, 1.75], [11.05, 2.23, 1.49], [10.28, 5.12, 3.46], [10.23, 10.45, 3.6], [9.35, 7.26, 3.26], [10.66, 13.31, 11.12], [7.81, 8.14, 4.8], [0.18, 4.99, 12.85], [11.55, 12.27, 4.25], [6.13, 6.63, 1.91], [12.72, 5.43, 11.7], [5.42, 5.87, 12.73], [4.58, 6.77, 0.22], [13.82, 7.82, 7.41], [5.81, 12.73, 8.14], [12.08, 4.07, 0.51], [10.83, 11.45, 14.4], [3.85, 14.27, 2.0], [5.35, 3.11, 0.21]], "Te": [[13.01, 10.73, 0.92], [7.06, 11.65, 1.0], [7.4, 4.4, 6.1], [14.13, 12.84, 3.85], [8.27, 10.58, 5.19], [10.89, 1.97, 5.86], [4.8, 10.93, 6.64], [5.32, 13.63, 3.88], [3.94, 9.07, 13.98], [9.89, 0.89, 14.2], [3.82, 5.07, 6.86], [4.64, 13.76, 12.09], [7.64, 11.37, 9.22], [9.16, 4.65, 9.86], [1.83, 12.47, 8.69], [14.34, 11.3, 11.91], [14.0, 10.14, 6.42], [9.83, 9.79, 12.81], [12.55, 1.7, 3.49], [12.55, 7.86, 11.15], [6.95, 0.27, 7.14], [10.52, 0.94, 9.84], [13.66, 6.19, 5.55], [1.35, 8.86, 2.78], [5.44, 7.99, 3.91], [5.6, 4.18, 2.49], [0.59, 7.0, 14.3], [1.29, 7.21, 8.82], [8.35, 7.32, 0.96], [3.14, 1.59, 6.66], [2.84, 3.3, 14.14], [12.84, 4.0, 9.66], [0.45, 0.85, 11.54], [7.31, 7.37, 12.09], [8.95, 3.29, 2.34], [5.85, 0.67, 0.58], [6.19, 7.85, 8.48], [1.92, 1.19, 2.71], [11.1, 13.06, 6.62], [2.85, 12.15, 0.99], [1.76, 4.86, 3.28], [4.23, 9.9, 10.27]]}}, "density": {"method": "The volume that VASP's r²SCAN+rVV10 gave after the learned potential's quench.", "known_error": "It was about 4% under the measured density in 32 chalcogenide glasses and films.", "g_per_cm3": 4.72}, "thermal_conductivity": {"method": "Calculated by the harmonic theory of Allen and Feldman, in r²SCAN+rVV10 without spin, by our plane-wave PAW DFT code. That relaxed the cell's atoms again at its volume, to 0.003 eV/Å, and found its force constants by perturbation theory, at 300 eV and Γ. They were interpolated to 4×4×4 wavevectors. The long-ranged forces of the Born charges are left out in this cell, where the filled and empty levels at that k-point, which may be a defect's, lie within 0.5 eV, and the levels there are smeared by 0.05 eV. A mode's diffusivity sums its couplings to the others by the heat flux, and we gave that sum's delta function a Gaussian's standard deviation of 0.41 meV, which is four spacings of the lower half of the modes. The modes have Bose–Einstein statistics, and the structure is frozen at every temperature. Anharmonicity, the long free paths of sound waves, any electrons' heat and a film's interfaces are left out.", "known_error": "It usually reads low, and it failed its check on changes. For about 35 chalcogenide glasses and films at room temperature, it gave a median of about 0.75 of the measured value, and 0.6 to 1.15 for eight in ten. Most bulk selenides read about 0.7, as did Ge₂Sb₂Te₅, the best-measured film, while one laboratory's films and two Te-rich glasses mostly read high. It followed the changes among bulk Ge–Ga–Se glasses, but among like tellurides it did worse than assuming none. Other temperatures are unchecked, and many such glasses soften or crystallise below 600 K.", "at_300_k_w_per_m_k": 0.148, "along_x_y_and_z_at_300_k_w_per_m_k": [0.137, 0.148, 0.16], "by_temperature_w_per_m_k": {"100 K": 0.136, "150 K": 0.143, "200 K": 0.146, "250 K": 0.148, "300 K": 0.148, "400 K": 0.149, "500 K": 0.15, "600 K": 0.15}}, "run_times": ["r²SCAN+rVV10 relaxation, perturbation theory and Allen–Feldman sums in our DFT code (100 atoms): 983 s on 16 vCPUs (AMD EPYC)."]}